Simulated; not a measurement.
{"series": "Single impacts of H on Si₀.₅Ge₀.₅(100)-(2×1), with one Cl on each dimer atom, along the normal, aimed at point 1 of an evenly scattered sequence", "what_changes": "the impact's energy", "about": "These values are gathered from the members' own records, and the series may have further members that aren't given here. A pair of members is compared in the methods that have both. The methods disagree on it if two put it in opposite orders, each by more than any stated margin, and it's otherwise too close to tell if one is within that margin. Signs are counted likewise. A percentage is null where the mean size is within the margin. Agreement between methods doesn't show that they're right.", "quantities": [{"quantity": "the greatest kinetic energy of any of the slab's atoms, in eV", "methods_and_checks": ["Each value is from one trajectory of a neutral atom into a slab at rest, by Born–Oppenheimer dynamics in VASP in the functional that is named. It hasn't been checked against measurements."], "members": [{"member": "5 eV", "r²SCAN": 0.12}, {"member": "25 eV", "note": "Its own record lists a doubt.", "r²SCAN": 1.3}]}, {"quantity": "the potential energy at the step with the greatest force on the projectile, in eV", "methods_and_checks": ["Single points in VASP on structures from one r²SCAN trajectory for each member, counted from the slab at rest and the projectile far away. All the methods share those structures, and what an impact leaves is partly chance, so their agreement doesn't make a jump between members a trend. No such energy has been checked against a measurement."], "members": [{"member": "5 eV", "r²SCAN": 3.41, "r²SCAN+rVV10": 3.38, "PBEsol": 3.22, "RPBE": 3.53}, {"member": "25 eV", "note": "Its own record lists a doubt.", "r²SCAN": 12.61, "r²SCAN+rVV10": 12.58, "PBEsol": 12.45, "RPBE": 12.77}], "agreement": {"margin": 0.2, "all methods": {"on_each_member's_sign": {"agree": 2, "disagree": 0}, "on_each_pair's_order": {"agree": 1, "disagree": 0}}, "r²SCAN+rVV10 against r²SCAN": {"on_each_member's_sign": {"agree": 2, "disagree": 0}, "on_each_pair's_order": {"agree": 1, "disagree": 0}, "mean_difference": -0.03, "mean_absolute_difference_as_percent_of_the_mean_size": 0.4, "mean_absolute_difference_in_changes_between_members_as_percent_of_their_mean_size": 0.0}, "PBEsol against r²SCAN": {"on_each_member's_sign": {"agree": 2, "disagree": 0}, "on_each_pair's_order": {"agree": 1, "disagree": 0}, "mean_difference": -0.175, "mean_absolute_difference_as_percent_of_the_mean_size": 2.2, "mean_absolute_difference_in_changes_between_members_as_percent_of_their_mean_size": 0.3}, "RPBE against r²SCAN": {"on_each_member's_sign": {"agree": 2, "disagree": 0}, "on_each_pair's_order": {"agree": 1, "disagree": 0}, "mean_difference": 0.14, "mean_absolute_difference_as_percent_of_the_mean_size": 1.7, "mean_absolute_difference_in_changes_between_members_as_percent_of_their_mean_size": 0.4}}}]}